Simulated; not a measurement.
{"formula": "Ce3Pa2PuP6", "space_group": "C2/m", "property": "band gap", "method": {"name": "HSE06, without phonons or spin–orbit coupling", "program": "dft", "known_error": "In our tests HSE06 closed several narrow gaps, of up to 0.3 eV, and an optical one of 0.75 eV. A zero can also be false where the real crystal has a lower symmetry."}, "notes": ["The run keeps the crystal's symmetry, so it could miss a gap that needs orbitals or charges to order.", "The remaining notes are on the crystal's structure and ground state.", "Few compounds of Pa have been made, so a missing competing phase is likelier than usual.", "r²SCAN leaves the 4f electron of trivalent Ce at the Fermi level, which can make an insulator a metal. A partly filled 4f shell has several states in r²SCAN, and a calculation can end in one that is up to 0.1 eV per atom above the lowest.", "A partly filled 5f shell has several states in r²SCAN, and a calculation can end in one that is up to 0.1 eV per atom above the lowest, with another gap and another ranking of the magnetic orders. In our tests, r²SCAN's volumes for metals with moments on plutonium ran from 6% too small to 10% too large.", "The ground state's moments on plutonium are the spins alone, without the orbital moments that spin–orbit coupling brings. The real moments on plutonium, and their order, may be quite different, and in many such metals they vanish.", "r²SCAN can give a metal moments that are too large, or that the real one lacks, and can choose the wrong order."], "caution": "The crystal's structure or ground state is in some doubt; see the notes after the results.", "values": {"band_gap_eV": 0.0}, "structure": {"cell": {"a": 7.072, "b": 12.228, "c": 7.096, "beta": 109.38}, "sites": [["Ce", "2a", 0, 0, 0], ["Ce", "4g", 0, 0.3352, 0], ["Pa", "4h", 0, 0.167, 0.5], ["Pu", "2d", 0, 0.5, 0.5], ["P", "4i", 0.2391, 0, 0.7351], ["P", "8j", 0.2491, 0.3299, 0.736]], "relaxed_in": "r²SCAN", "starting_structure": "a calculated one from the Alexandria database"}, "ground_state": {"method": "r²SCAN", "program": "dft", "energy_above_hull_meV_per_atom": 13, "band_gap_eV": 0.0, "magnetic_order": "antiferromagnetic"}, "notes_on_the_results": {"notes": ["The remaining notes are on the crystal's structure and ground state.", "Spin–orbit coupling, which is left out, splits the 5f bands of protactinium and plutonium, and DFT can miss strong correlation in them, so the real states at the Fermi level may be quite different.", "A further run with spin–orbit coupling ended with markedly other moments than the ground state's, which may or may not be the coupling's doing."]}, "run_times": {"this_property": ["HSE06 single point with band energies, 2 runs (24 atoms, 18 k-points, bands at 14 k-points, spin-polarised): 1.7 to 3.8 h each on 32 vCPUs (Intel Xeon).", "PBEsol+U single point, with its SCF unconverged, 2 runs (24 atoms, 4 k-points, spin-polarised): 7.8 to 16 min each on 4 vCPUs (Intel Xeon).", "PBEsol+U single point (24 atoms, 4 k-points, spin-polarised): 9.5 min on 16 vCPUs (Intel Xeon).", "PBEsol+U single point, 2 runs (24 atoms, 4 k-points, spin-polarised): 92 s to 2.6 min each on 4 vCPUs (Intel Xeon).", "PBEsol+U search for the lowest filling of the orbitals (24 atoms, 4 k-points, spin-polarised, light settings): 17 min on 4 vCPUs (Intel Xeon).", "Together these used 182 vCPU-hours."]}}